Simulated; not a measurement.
{"formula": "La2Mg16Bi", "space_group": "R3m", "property": "electric field gradients and quadrupole couplings", "method": {"name": "r²SCAN", "program": "dft", "known_error": "In our tests on 74 crystals, 83 quadrupole couplings of various elements lay typically 10% from the measured ones, and within 25% four times in five, though small ones can be far off."}, "notes": ["The gradients are for atoms at rest. Vzz is the tensor's principal value of largest size. A coupling is the size of eQVzz/h, for the isotope's tabulated quadrupole moment Q (Stone, IAEA, INDC(NDS)-0833, 2021, and for Bi arXiv:2503.19488). A site's number counts its element's sites in the structure's order. The gradients are calculated with harder PAW data than usual, which can change the gradients at elements other than Bi by about a tenth.", "Spin–orbit coupling is left out, which can move the gradients at and beside Bi. In our tests it moved some heavy elements' by next to nothing, and Bi's in Bi₂Se₃ by over half."], "values": {"sites": {"La1": {"Vzz_1e21_V_per_m2": -0.21, "asymmetry": 0.0, "isotope": "139La", "quadrupole_coupling_size_MHz": 1.06, "highest_NQR_line_MHz": 0.227}, "La2": {"Vzz_1e21_V_per_m2": 0.87, "asymmetry": 0.0, "isotope": "139La", "quadrupole_coupling_size_MHz": 4.32, "highest_NQR_line_MHz": 0.926}, "Mg1": {"Vzz_1e21_V_per_m2": 0.2, "asymmetry": 0.0, "isotope": "25Mg", "quadrupole_coupling_size_MHz": 0.956, "highest_NQR_line_MHz": 0.287}, "Mg2": {"Vzz_1e21_V_per_m2": 0.9, "asymmetry": 0.32, "isotope": "25Mg", "quadrupole_coupling_size_MHz": 4.35, "highest_NQR_line_MHz": 1.28}, "Mg3": {"Vzz_1e21_V_per_m2": -0.45, "asymmetry": 0.57, "isotope": "25Mg", "quadrupole_coupling_size_MHz": 2.19, "highest_NQR_line_MHz": 0.621}, "Mg4": {"Vzz_1e21_V_per_m2": 1.06, "asymmetry": 0.46, "isotope": "25Mg", "quadrupole_coupling_size_MHz": 5.08, "highest_NQR_line_MHz": 1.47}, "Mg5": {"Vzz_1e21_V_per_m2": 1.21, "asymmetry": 0.38, "isotope": "25Mg", "quadrupole_coupling_size_MHz": 5.81, "highest_NQR_line_MHz": 1.7}, "Bi": {"Vzz_1e21_V_per_m2": -36.3, "asymmetry": 0.0, "Vzz_axis": "along c (towards a neighbouring Mg)", "isotope": "209Bi", "quadrupole_coupling_size_MHz": 371, "highest_NQR_line_MHz": 61.8}}}, "structure": {"cell": {"a": 10.411, "c": 15.175}, "sites": [["La", "3a", 0, 0, 0], ["La", "3a", 0, 0, 0.3391], ["Mg", "3a", 0, 0, 0.5756], ["Mg", "9b", 0.1634, 0.8366, 0.5021], ["Mg", "9b", 0.1652, 0.8348, 0.1577], ["Mg", "9b", 0.1741, 0.8259, 0.8457], ["Mg", "18c", 0.0241, 0.3574, 0.3348], ["Bi", "3a", 0, 0, 0.773]], "relaxed_in": "r²SCAN", "starting_structure": "a calculated one from the Alexandria database"}, "ground_state": {"method": "r²SCAN", "program": "dft", "energy_above_hull_meV_per_atom": 61, "magnetic_order": "none"}, "notes_on_the_results": {"notes": ["By Löwdin's projections, Bi's p orbital along the axis of Vzz holds 1.51 electrons, and the two across it 1.50 each on average. These counts move charge from anions to cations, so they compare only between sites with like neighbours, and to about 0.03 electron. In our tests an imbalance of under 0.2 electron followed the gradient poorly.", "At La1, La2, Mg1, Mg2, Mg3, Mg4 and Mg5, a coarser mesh of k-points may change the gradient by up to a quarter, or by 0.04 × 10²¹ V/m² where it is small."]}, "run_times": {"this_property": ["r²SCAN single point with electric field gradients, 2 runs (19 atoms, 800 eV cutoff): 37 s (200 k-points) and 98 s (500 k-points) on 16 vCPUs (AMD EPYC).", "r²SCAN single point (19 atoms, 200 k-points): 26 s on 16 vCPUs (Intel Xeon).", "Together these used 43 vCPU-minutes."]}}